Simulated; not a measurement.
{"title": "Selective deposition: the packing of a layer of PhSH [benzenethiol] on amorphous HfO₂ with 6.7 OH per nm²", "series": [{"series": "Selective deposition: a layer of PhSH [benzenethiol] on each surface", "what_changes": "the surface"}, {"series": "Selective deposition: a layer of each inhibitor on amorphous HfO₂ with 6.7 OH per nm²", "what_changes": "the inhibitor"}], "layer": "a layer of C₆H₅S from PhSH, held by S–Hf bonds, in place of some of the face's OH", "equation": "PhSH + OH* → C₆H₅S* + H₂O", "notation": "A star marks what is bound to the surface.", "method": {"slab": "The slab was cut from a glass that the learned potential PET-MAD-S 1.6 quenched from the melt, and that r²SCAN+rVV10 relaxed to zero stress. Its lower part is held, and carries three split water molecules. That potential placed the water, and annealed the slab, and r²SCAN+rVV10 then chose among several forms. For this record DFT relaxed all but the 49 held atoms of the slab's 105 (Hf₂₈H₁₄O₆₃), in a periodic cell of 11.05 by 10.82 Å at 92° (1.19 nm²) that is 32.5 Å high.", "dft": "Plane-wave PAW DFT, with a cutoff of 540 eV (around which the plane waves fade out), the Γ point alone, Gaussian smearing of 0.01 eV and a dipole correction. Each gas is one molecule in a box, at the same cutoff. Structures were converged on r²SCAN+rVV10's own forces, nearly always to 0.04 eV/Å, and to 0.1 unless a doubt says otherwise, by our optimiser, in which a learned potential only chooses the next point. Each energy is then a single point with a search for lower electronic states, magnetic ones included. The values in HSE06-D3(BJ), optB88-vdW, rev-vdW-DF2 and ωB97M-V are such single points on r²SCAN+rVV10's structures, and not those methods' own minima or saddles.", "form": "Its form is the product of a first reaction on the clean face: condensation of its S–H with the face's O–H group. Our rule on r²SCAN+rVV10's rates picked it as the likeliest to last, of the forms that were calculated.", "search": "Molecules were added one at a time, from 477 starts in all, which the potential PET-MAD (PET-MAD-S 1.6, learned from r²SCAN without spin), with D3(BJ) added, relaxed and ranked. In that search each took the lowest site that was left, and the earlier ones kept theirs, though DFT may have preferred other sites at each coverage. The best were also annealed from 450 K with a second learned potential. At each listed coverage DFT took a few steps from the best few of each search, and relaxed the lowest. A lower packing may exist."}, "known_errors": ["This method's transition states missed our check against measurements: r²SCAN+rVV10 put 18 of 19, mostly of small molecules on silicon and metals, lower against the gas than experiments do, and was off by 0.38 eV on average (76% of their mean size, or 3.7 decades in a rate at 250 °C), and rev-vdW-DF2 by 0.30 eV (59%). A second check judged r²SCAN+rVV10's mean errors by pass marks that we fixed beforehand. Its measurements are mostly of small molecules, and its desorptions mostly of weakly bound ones, near 200 K. The 55 free-energy barriers to desorption from metals were 22% off, mostly too high, which passes, but is no better than guessing one value for all (rev-vdW-DF2 was 30% off, mostly too low, and misses). Without Au and Ag r²SCAN+rVV10's error is 32%, which would miss. The 31 on bare oxides and graphite were 18% off, which passes (rev-vdW-DF2 was 29% off, and misses). The 20 prefactors of desorption were 1.5 decades off, mostly too high, which only just passes, but is no better than guessing one value for all. The 16 free-energy barriers to a first reaction on metals were 26% off, mostly too low, which misses (rev-vdW-DF2 was 26% off, mostly too low, and misses). The 14 free-energy barriers to a layer's decomposition on metals were 51% off, mostly too high, which misses, and is no better than guessing one value for all (rev-vdW-DF2 was 50% off, and misses). The worst was four times too high, in a perfect layer that left its fragments no free site, and 3 more layers gave no value. The 10 chances that a precursor reacts at a collision were 4.2 decades off, too high in 8, which misses, and is no better than guessing one value for all (rev-vdW-DF2 was 4.0 decades off, too high in 8, and misses). About half of those references are our estimates from the dose that saturates a face, whereas the calculation is for its best site. The 12 chances that H₂ or CH₄ reacts at a collision with a metal were 1.6 decades off, too high in 12, which passes (rev-vdW-DF2 was 1.0 decades off, too high in 10, and passes). The 43 full layers' densities were 27% off, which misses. On metals the outcome was right for 42 of 43 molecules that react on heating, and 18 of 27 that leave whole, which misses. Another 5 of its slowest cases hadn't ended. No rate was checked for a precursor of Mo, Ru or Hf, on a native oxide, or for any precursor on a layer.", "Of 30 random early layers that were searched again, twice as hard and from another seed, 28 (nine on conductors) were compared in r²SCAN+rVV10, as the other two had since been given another form. The full layer's count changed in 10 (36%), by one molecule in seven and by two in three, so its density is rough. At the same coverage the mean energy of adding moved by 0.05 eV on average (4% of its mean size), either way. The first molecule's moved by over 0.1 eV in five, and by 0.69 eV (32%) at most.", "This is one patch of 1.2 nm² of one glass, whose sites differ from each other and from other patches'.", "Every molecule takes one form, that of the first on the clean face, and counts only if it lies about as close to the face as that. Later reactions, such as further bonds to the face or cross-links, are left out, as are the barriers to adding each molecule. The cell holds a whole number of molecules, so the density comes in steps of 0.84 per nm². A real layer has disorder and gaps that so small a cell can't show.", "Energies are electronic ones, extrapolated to no smearing, with no zero-point, thermal or entropy terms and no spin–orbit coupling. They hold for this slab and coverage, and the slab's size wasn't varied for this case.", "These are calculated steps on ideal slabs, and no forecast of whether or where a film grows, even where the methods agree. A rule that we built on such steps called 22 of 50 published cases of selective deposition rightly (44%), where always saying “no selectivity” gets 25."], "coverages": {"about": "An energy of adding is the equation's, for each molecule that was added since the row before, and is negative where that is favourable. Heights are those of each molecule's top atom above the clean face's four highest heavy atoms. The hidden share and the widest opening (a circle's diameter) are of the molecules' van der Waals spheres, seen from straight above. The spacing is the mean distance to the nearest molecule's foot. Charges are Bader's, for each molecule's largest fragment. All but the energies are r²SCAN+rVV10's.", "in_order": [{"molecules": 0, "per_nm2": 0.0, "protons_on_the_face": {"O–H": 8}, "dipole_e_Å": 0.45, "levels_from_the_vacuum_eV": {"highest_filled": -5.68, "lowest_empty": -1.4}}, {"molecules": 1, "per_nm2": 0.8, "energy_of_adding_eV": {"r²SCAN+rVV10": -0.27, "rev-vdW-DF2": -0.2, "optB88-vdW": -0.3, "HSE06-D3(BJ)": -0.56, "ωB97M-V": -0.3}, "bonds_to_the_face": {"S–Hf": {"for_each_molecule": 1.0, "mean_Å": 2.61}}, "heights_Å": [2.8], "spacing_Å": 10.8, "hidden_share": 0.32, "widest_opening_Å": 7.3, "charge_e": -0.64, "protons_on_the_face": {"O–H": 7}, "dipole_e_Å": 0.13, "levels_from_the_vacuum_eV": {"highest_filled": -5.87, "lowest_empty": -1.88}}, {"molecules": 2, "per_nm2": 1.7, "bonds_to_the_face": {"S–Hf": {"for_each_molecule": 1.5, "mean_Å": 2.66}}, "heights_Å": [3.4, 3.9], "spacing_Å": 5.0, "hidden_share": 0.56, "widest_opening_Å": 4.8, "charge_e": -0.63, "protons_on_the_face": {"O–H": 6}, "dipole_e_Å": 0.1, "levels_from_the_vacuum_eV": {"highest_filled": -5.86, "lowest_empty": -1.92}}, {"molecules": 3, "per_nm2": 2.5, "bonds_to_the_face": {"S–Hf": {"for_each_molecule": 1.3, "mean_Å": 2.64}}, "heights_Å": [2.5, 3.3, 4.4], "spacing_Å": 4.1, "hidden_share": 0.85, "widest_opening_Å": 1.9, "charge_e": -0.64, "protons_on_the_face": {"O–H": 5}, "dipole_e_Å": 0.0, "levels_from_the_vacuum_eV": {"highest_filled": -5.36, "lowest_empty": -2.09}}, {"molecules": 4, "per_nm2": 3.3, "bonds_to_the_face": {"S–Hf": {"for_each_molecule": 1.8, "mean_Å": 2.7}}, "heights_Å": [1.8, 3.7, 5.9], "spacing_Å": 3.5, "hidden_share": 0.9, "widest_opening_Å": 2.4, "charge_e": -0.62, "protons_on_the_face": {"O–H": 4}, "dipole_e_Å": 0.07, "levels_from_the_vacuum_eV": {"highest_filled": -5.27, "lowest_empty": -2.04}}, {"molecules": 5, "is": "the full layer", "bonds_to_the_face": {"S–Hf": {"for_each_molecule": 1.8, "mean_Å": 2.68}}, "heights_Å": [3.7, 3.9, 4.9, 4.9, 5.6], "spacing_Å": 3.1, "hidden_share": 0.97, "widest_opening_Å": 0.9, "charge_e": -0.61, "protons_on_the_face": {"O–H": 3}, "dipole_e_Å": 0.13, "levels_from_the_vacuum_eV": {"highest_filled": -4.76, "lowest_empty": -1.92}}, {"molecules": 6, "per_nm2": 5.0, "is": "one more than the full layer", "bonds_to_the_face": {"S–Hf": {"for_each_molecule": 2.0, "mean_Å": 2.67}}, "heights_Å": [4.1, 4.3, 4.8, 4.8, 5.4, 7.4], "spacing_Å": 3.2, "hidden_share": 0.97, "widest_opening_Å": 0.8, "charge_e": -0.62, "protons_on_the_face": {"O–H": 2}, "dipole_e_Å": 0.14, "levels_from_the_vacuum_eV": {"highest_filled": -4.46, "lowest_empty": -2.09}}]}, "full_layer": {"criterion": "By our own criterion the layer is full once further molecules would each gain over 0.7 eV less than the first, on average. That includes 0.1 eV, as its first molecule lies deeper than in the separate calculation on the clean face. The rest is, roughly and within bounds of our own, how much more weakly a molecule could bind and still be taken up and stay at 200 °C.", "molecules": 5, "count_by_each_method_among_the_listed_coverages": {"r²SCAN+rVV10": 5, "rev-vdW-DF2": 5, "optB88-vdW": 5, "HSE06-D3(BJ)": 5, "ωB97M-V": 5}}, "values": [{"quantity": "the energy of adding the first molecule", "eV": {"r²SCAN+rVV10": -0.27, "rev-vdW-DF2": -0.2, "optB88-vdW": -0.3, "HSE06-D3(BJ)": -0.56, "ωB97M-V": -0.3}, "agreement": "The slab's 5 methods with dispersion agree on the sign, and span 0.36 eV, or 133% of r²SCAN+rVV10's value."}, {"quantity": "the mean energy of adding a molecule, up to the full layer", "eV": {"r²SCAN+rVV10": 0.01, "rev-vdW-DF2": 0.04, "optB88-vdW": -0.1, "HSE06-D3(BJ)": -0.32, "ωB97M-V": -0.09}, "agreement": "The slab's 5 methods with dispersion disagree on the sign, and span 0.36 eV."}], "structure": {"about": "The full layer as r²SCAN+rVV10 relaxed it, in Å, without the hydrogens on carbon. The vacuum lies along +z.", "cell_in_the_plane": [[11.05, 0.0], [-0.3, 10.82]], "molecules": ["S 3.09 10.71 17.22; C 1.99 11.41 18.41; C 0.60 11.31 18.31; C -0.20 11.85 19.31; C 0.37 12.49 20.41; C 1.75 12.60 20.50; C 2.56 12.06 19.51", "S 4.13 4.63 19.62; C 2.54 5.07 20.22; C 1.39 5.11 19.43; C 0.17 5.48 19.97; C 0.06 5.78 21.32; C 1.19 5.72 22.13; C 2.42 5.38 21.58", "S 6.92 6.30 17.83; C 7.64 7.14 19.20; C 8.61 8.12 19.02; C 9.13 8.80 20.11; C 8.68 8.52 21.39; C 7.73 7.53 21.58; C 7.21 6.83 20.50", "S 6.80 -0.07 17.39; C 7.51 1.25 18.34; C 8.33 2.25 17.78; C 8.79 3.29 18.57; C 8.45 3.36 19.92; C 7.66 2.36 20.47; C 7.19 1.31 19.69", "S 3.31 7.30 17.51; C 3.08 8.05 19.09; C 4.21 8.34 19.84; C 4.08 8.92 21.09; C 2.82 9.21 21.59; C 1.69 8.93 20.83; C 1.81 8.35 19.58"], "atoms_of_the_face_that_they_are_bonded_to": "Hf 4.37 5.01 17.11; Hf 2.22 10.11 14.77; Hf 7.52 6.65 15.35; Hf 7.89 0.21 15.13; Hf 4.73 1.74 15.95; Hf 1.86 6.88 15.44"}, "notes_on_the_results": {"doubts": ["At 200 °C, with the inhibitor at 100 Pa and what it gives off at 0.1 Pa, this layer's free energy is about 0.4 eV a cell above that of a layer of 3 molecules, by r²SCAN+rVV10 and a lone molecule's thermal terms. So it would fill only with more of the inhibitor, or less of that gas."]}, "run_times": ["search for a layer's packing with the learned potential PET-MAD and D3(BJ), 7 runs (117 to 189 atoms): 313 to 624 s each on 32 vCPUs (AMD EPYC, Intel Xeon).", "r²SCAN+rVV10 relaxation, with the learned potential PET-MAD choosing the steps, 3 runs (105 to 145 atoms): 23 to 146 s each on 16 vCPUs (AMD EPYC).", "r²SCAN+rVV10 single point, with a search for lower electronic states, 9 runs (105 to 165 atoms): 104 to 430 s each on 16 vCPUs (AMD EPYC, Intel Xeon).", "anneals by molecular dynamics, and relaxations with a learned potential, and not DFT, 6 runs (115 to 165 atoms): 40 to 125 s each on one shared H100.", "r²SCAN+rVV10 start of a relaxation, with the learned potential PET-MAD choosing the steps, 30 runs (115 to 165 atoms): 47 to 316 s each on 16 vCPUs (AMD EPYC, Intel Xeon).", "r²SCAN+rVV10 relaxation of a molecule in the DFT code, with the learned potential PET-MAD choosing the steps, 2 runs (3 to 13 atoms): 26 to 37 s each on 8 vCPUs (Intel Xeon).", "r²SCAN+rVV10 single point of a molecule in the DFT code, with a search for lower electronic states, 2 runs (3 to 13 atoms): 21 to 71 s each on 8 vCPUs (Intel Xeon).", "search for a layer's weakest molecule with the learned potential PET-MAD and D3(BJ) (165 atoms): 108 s on 16 vCPUs (AMD EPYC).", "rev-vdW-DF2 single point, with a search for lower electronic states, 8 runs (105 to 165 atoms): 49 to 147 s each on 16 vCPUs (AMD EPYC, Intel Xeon).", "optB88-vdW single point, with a search for lower electronic states, 8 runs (105 to 165 atoms): 62 to 128 s each on 16 vCPUs (AMD EPYC, Intel Xeon).", "HSE06-D3(BJ) single point, with a search for lower electronic states (105 atoms): 21 s on one H200.", "ωB97M-V single point, with a search for lower electronic states (105 atoms): 47 s on one H200.", "HSE06-D3(BJ) single point, with a search for lower electronic states, 6 runs (115 to 165 atoms): 21 to 24 s each on one H100.", "ωB97M-V single point, with a search for lower electronic states, 7 runs (115 to 165 atoms): 46 to 52 s each on one H100.", "HSE06-D3(BJ) single point, with a search for lower electronic states (155 atoms): 531 s on 16 vCPUs (AMD EPYC).", "rev-vdW-DF2 single point of a molecule in the DFT code, with a search for lower electronic states, 2 runs (3 to 13 atoms): 32 to 43 s each on 8 vCPUs (Intel Xeon).", "optB88-vdW single point of a molecule in the DFT code, with a search for lower electronic states, 2 runs (3 to 13 atoms): 44 to 54 s each on 8 vCPUs (Intel Xeon).", "HSE06-D3(BJ) single point of a molecule in the DFT code, with a search for lower electronic states, 2 runs (3 to 13 atoms): 35 to 43 s each on 8 vCPUs (Intel Xeon).", "ωB97M-V single point of a molecule in the DFT code, with a search for lower electronic states, 2 runs (3 to 13 atoms): 105 to 121 s each on 8 vCPUs (Intel Xeon)."]}